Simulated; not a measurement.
{"formula": "SrTiO3", "space_group": "Pm-3m", "property": "a dopant's or impurity's charge states, levels and formation energy", "of": {"defect": "Ni on Ti's site"}, "series": ["Guests on Ti's site in SrTiO3 (Pm-3m)", "Ni on Ti's site in different crystals"], "results": {"r²SCAN": {"method": {"name": "r²SCAN supercell at one k-point, searched from several starting structures in PBEsol, corrected for its size, and set against HSE06's band edges, with the energies of the states that are stable or nearly so from a larger supercell of 130 atoms", "program": "VASP 6.6.1 for the supercells and the alignment of the band edges, and our DFT code for the host's permittivities, gap in HSE06 and competing phases, with our own scripts for the search, the relaxations and the size correction", "known_error": "As it's run here, against 45 measured levels of 3d metals on a site (19 in Si or Ge), this method was 0.21 eV off on average, or 17% of the gap (101% at worst), and mostly too high, where guessing mid-gap is 24% off. Any that it didn't find in the gap (8) count as at its edge. That missed our pass mark, since it often mistook the change from one guest to another. As it's run here, 30 levels of 3d metals were 0.19 eV from measured ones on average, or 22% of their mean depth, and mostly too high. Any that it didn't find in the gap (1) count as at its edge. The tests of the method as it's run here weren't blind: the calculation, and our rules for which values count, were refined after results on those cases had been seen, though nothing was fitted to them. With earlier builds and no larger supercell, a blind test passed our mark on 28 levels of Ti to Cu, nearly all in tetrahedral semiconductors, whose depths were 0.18 eV from measured ones on average (21% of the mean depth), though both in gaps of over 3.5 eV were 0.8 eV too high. Formation energies were checked only for 8 interstitial 3d metals in Si, and were 0.43 eV (16%) from measured ones on average, and mostly too low.", "formation_energies": "They are VASP's, all shifted by under 0.01 eV, which is our DFT code's difference from it on single points at a charge of −2, each with its own elements. That is because VASP's PAW files here are lighter. At a charge of +2 the shifted energy still lies about 0.10 eV above our DFT code's."}, "values": {"host_band_gap_in_HSE06_eV": 3.33, "stable_charges": [0, -2], "further_charges_may_be_stable": true, "transition_levels": [{"charges": "0/-2", "above_valence_band_eV": 1.4, "below_conduction_band_eV": 1.93}], "formation_energy_with_fermi_level_at_valence_band_top_eV": {"0": 0.59, "-1": 2.08, "-2": 3.39}, "formation_energy_with_fermi_level_in_mid_gap_eV": 0.06, "growth_for_these_energies": {"favours_the_defect": "most", "chemical_potentials_from_elements_at_0_K_eV": {"Ni": -1.27, "Ti": -8.79}, "in_equilibrium_with": ["solid SrNiO₃ from our own calculations"]}, "unpaired_electrons": {"0": 0, "-2": 2}, "capture_of_a_carrier": {"charge_before": 0, "captures": "electron", "zero_phonon_line_eV": 1.84, "relaxation_energy_eV": 0.93, "mean_phonon_energy_meV": 79, "huang_rhys_factor": 11.8, "classical_barrier_to_nonradiative_capture_eV": 0.22, "emission_peak_if_radiative_eV": 0.91, "emission_width_at_300_K_eV": 0.67}}, "bader_charges": {"method": "Bader's partition of r²SCAN's density in our DFT code, on VASP's structures and spins, in units of e. They are usually much smaller than formal charges.", "by_the_cell's_charge": {"+2": {"guest": 1.55, "atom_that_it_replaces": 2.34, "nearest_neighbours": [{"element": "O", "count": 6, "mean_charge": -0.99, "in_the_perfect_crystal": -1.32}]}, "0": {"guest": 1.57, "atom_that_it_replaces": 2.34, "nearest_neighbours": [{"element": "O", "count": 6, "mean_charge": -1.22, "in_the_perfect_crystal": -1.32}]}, "−2": {"guest": 1.33, "atom_that_it_replaces": 2.34, "nearest_neighbours": [{"element": "O", "count": 6, "mean_charge": -1.3, "in_the_perfect_crystal": -1.32}]}}}, "second_code": {"method": "Our DFT code repeated the stable states in r²SCAN as single points on VASP's structures and spins, with its own PAW files and its own energies of the elements. It then searched each for a lower electronic state, with the spin free and the atoms held. The structures, the band edges, any change in a larger supercell and any hydrogen-like estimate are taken from the first calculation, so those aren't checked.", "levels_above_valence_band": {"(0/−2)": {"VASP_eV": 1.4, "dft_eV": 1.4, "difference_as_percent_of_the_gap": 0.1}}, "formation_energy_from_the_elements_in_mid_gap": {"VASP_eV": 7.59, "dft_eV": 7.58, "difference_as_percent": 0.0}, "search_by_charge": {"+2": "It found no state more than 0.05 eV lower.", "0": "It found no state more than 0.05 eV lower.", "−2": "It found no state more than 0.05 eV lower."}}}, "HSE06": {"method": {"name": "HSE06 supercell at one k-point, with the atoms relaxed from where r²SCAN left them after a search in PBEsol, and also from where the other hybrid did, and corrected for its size, with r²SCAN's changes of energy in a larger supercell of 130 atoms", "program": "Our DFT code, after the semilocal runs in VASP 6.6.1, with our own scripts for the search, the relaxations and the size correction", "known_error": "As it's run here, against 45 measured levels of 3d metals on a site (19 in Si or Ge), this method was 0.18 eV off on average, or 16% of the gap (101% at worst), where guessing mid-gap is 24% off. Any that it didn't find in the gap (7) count as at its edge. That missed our pass mark, since it often mistook the change from one guest to another. As it's run here, 30 levels of 3d metals were 0.18 eV from measured ones on average, or 21% of their mean depth. Any that it didn't find in the gap (5) count as at its edge. The tests of the method as it's run here weren't blind: the calculation, and our rules for which values count, were refined after results on those cases had been seen, though nothing was fitted to them."}, "values": {"host_band_gap_eV": 3.33, "stable_charges": null, "transition_levels": [{"charges": "0/-2", "above_valence_band_eV": null, "below_conduction_band_eV": null}, {"charges": "-2/-4", "above_valence_band_eV": null, "below_conduction_band_eV": null}]}}, "DD-RSH-CAM": {"method": {"name": "DD-RSH-CAM supercell at one k-point, with the atoms relaxed from where r²SCAN left them after a search in PBEsol, and also from where the other hybrid did, and corrected for its size, with r²SCAN's changes of energy in a larger supercell of 130 atoms", "program": "Our DFT code, after the semilocal runs in VASP 6.6.1, with our own scripts for the search, the relaxations and the size correction", "known_error": "As it's run here, against 42 measured levels of 3d metals on a site (19 in Si or Ge), this method was 0.23 eV off on average, or 19% of the gap (89% at worst), where guessing mid-gap is 24% off. Any that it didn't find in the gap (7) count as at its edge. That missed our pass mark, since it often mistook the change from one guest to another. It gave no value for 3 more. As it's run here, 27 levels of 3d metals were 0.44 eV from measured ones on average, or 51% of their mean depth. We count that as a miss. Any that it didn't find in the gap (7) count as at its edge. It gave no value for 3 more, which may be the harder ones. The tests of the method as it's run here weren't blind: the calculation, and our rules for which values count, were refined after results on those cases had been seen, though nothing was fitted to them."}, "values": {"host_band_gap_eV": 4.27, "stable_charges": null, "transition_levels": [{"charges": "+2/+1", "above_valence_band_eV": null, "below_conduction_band_eV": null}, {"charges": "+1/-2", "above_valence_band_eV": null, "below_conduction_band_eV": null}, {"charges": "-2/-4", "above_valence_band_eV": null, "below_conduction_band_eV": null}]}}}, "agreement": "This defect has settled charges or levels only in r²SCAN, so no other functional confirms them. At a charge of +1 their spins differ, with a net moment of 1 μB in r²SCAN, 1 μB in HSE06 and 3 μB in DD-RSH-CAM. At a charge of −4 their spins differ, with a net moment of 0 μB in r²SCAN, 4 μB in HSE06 and 2 μB in DD-RSH-CAM.", "formation_energy_from_the_elements_in_mid_gap": {"about": "The guest comes from its element at 0 K, and any atom that it replaces returns to its own, so no compound limits their chemical potentials. The Fermi level is in the middle of HSE06's gap, and each method has its own lowest charge there. The elements have r²SCAN's structures and magnetic orders in each method, but for weak moments and moves worth under 0.05 eV, and any change that r²SCAN found in a larger supercell is added in each. Unless it's noted otherwise, the r²SCAN and rev-vdW-DF2 values are VASP's, shifted by our DFT code's difference from it on single points in r²SCAN. The HSE06 value comes from the same code and supercells as its levels, with no dispersion forces. The rev-vdW-DF2 value comes from single points in VASP on r²SCAN's structures and spins, at each charge within 0.5 eV of the lowest in r²SCAN. HSE06's and rev-vdW-DF2's formation energies haven't been checked against measurements.", "r²SCAN": {"program": "VASP, shifted towards our DFT code", "charge": -2, "energy_eV": 7.58}, "HSE06": {"no_value": "It isn't settled in this method."}, "rev-vdW-DF2": {"program": "VASP, shifted towards our DFT code", "charge": -2, "energy_eV": 7.92}, "agreement": {"on_the_sign": "they agree", "spread_eV": 0.34, "spread_as_percent_of_the_mean_size": 4}}, "explaining_quantities": {"about": "These are for the first supercell, and the charges that came out stable, except those whose energy is only an estimate. Each functional relaxes from the last one's structure, and stops once it's predicted to gain under 8 meV more (16 in r²SCAN, after its first step), so distances may be a few hundredths of an Å off its own minimum, or still the last one's. One k-point can split bonds that should be equal, by as much as 6% for a soft centre in a narrow gap, and so a splitting of that size doesn't show a real distortion. A guest's move off its site may be false too. Orbitals are Kohn–Sham ones at the supercell's one k-point, which misses the band edges, and count from that functional's own valence-band top with no correction for the cell's charge, so they aren't transition levels. The nearest atoms needn't all be bonded.", "host_band_edges_on_r²SCAN's_structure_with_the_mean_potentials_aligned": {"r²SCAN": {"valence_band_top_eV": 0.0, "conduction_band_bottom_eV": 2.24}, "HSE06": {"valence_band_top_eV": -0.7, "conduction_band_bottom_eV": 2.63}}, "r²SCAN": {"moments_and_shares": "within VASP's atomic spheres", "nearest_atoms_of_the_replaced_atom_Å": {"O": [1.95, 1.95, 1.95, 1.95, 1.95, 1.95]}, "by_charge": {"+2": {"is_settled": false, "nearest_atoms_Å": {"O": [1.82, 1.83, 1.85, 1.86, 1.9, 1.91]}, "guest_off_its_site_Å": 0.19, "largest_move_of_a_host_atom_Å": 0.66, "the_cell's_moment_μB": 0, "highest_filled_orbital": {"eV": -0.12, "percent_on_the_guest": 0}, "lowest_empty_orbital": {"eV": 1.27, "percent_on_the_guest": 52}}, "0": {"no_atom_moved_in_this_functional": true, "nearest_atoms_Å": {"O": [1.9, 1.9, 1.9, 1.91, 1.91, 1.91]}, "guest_off_its_site_Å": 0.01, "largest_move_of_a_host_atom_Å": 0.08, "the_cell's_moment_μB": 0, "highest_filled_orbital": {"eV": -0.12, "percent_on_the_guest": 0}, "lowest_empty_orbital": {"eV": 1.35, "percent_on_the_guest": 52}}, "-2": {"nearest_atoms_Å": {"O": [2.03, 2.03, 2.03, 2.03, 2.03, 2.03]}, "guest_off_its_site_Å": 0.0, "largest_move_of_a_host_atom_Å": 0.2, "the_cell's_moment_μB": 2, "moment_on_the_guest_μB": 1.64, "highest_filled_orbital": {"eV": 0.4, "percent_on_the_guest": 45}, "lowest_empty_orbital": {"eV": 2.77, "percent_on_the_guest": 0}}}}, "HSE06": {"moments_and_shares": "Hirshfeld's and Voronoi's, in our DFT code", "nearest_atoms_of_the_replaced_atom_Å": {"O": [1.95, 1.95, 1.95, 1.95, 1.95, 1.95]}, "by_charge": {"+2": {"is_settled": false, "nearest_atoms_Å": {"O": [1.82, 1.82, 1.83, 1.83, 1.89, 1.9]}, "guest_off_its_site_Å": 0.2, "largest_move_of_a_host_atom_Å": 0.7, "the_cell's_moment_μB": 0, "highest_filled_orbital": {"eV": -0.12, "percent_on_the_guest": 0}, "lowest_empty_orbital": {"eV": 2.54, "percent_on_the_guest": 50}}, "0": {"is_settled": false, "nearest_atoms_Å": {"O": [1.87, 1.88, 1.88, 1.91, 1.92, 1.94]}, "guest_off_its_site_Å": 0.02, "largest_move_of_a_host_atom_Å": 0.13, "the_cell's_moment_μB": 0, "highest_filled_orbital": {"eV": -0.14, "percent_on_the_guest": 0}, "lowest_empty_orbital": {"eV": 2.6, "percent_on_the_guest": 49}}, "-2": {"is_settled": false, "nearest_atoms_Å": {"O": [2.04, 2.04, 2.04, 2.04, 2.04, 2.04]}, "guest_off_its_site_Å": 0.0, "largest_move_of_a_host_atom_Å": 0.18, "the_cell's_moment_μB": 2, "moment_on_the_guest_μB": 1.71, "highest_filled_orbital": {"eV": -0.1, "percent_on_the_guest": 26}, "lowest_empty_orbital": {"eV": 3.93, "percent_on_the_guest": 0}}, "-4": {"is_settled": false, "nearest_atoms_Å": {"O": [2.03, 2.03, 2.03, 2.04, 2.04, 2.05]}, "guest_off_its_site_Å": 0.01, "largest_move_of_a_host_atom_Å": 0.26, "the_cell's_moment_μB": 4, "moment_on_the_guest_μB": 1.7, "highest_filled_orbital": {"eV": 2.58, "percent_on_the_guest": 0}, "lowest_empty_orbital": {"eV": 3.88, "percent_on_the_guest": 0}}}}, "DD-RSH-CAM": {"moments_and_shares": "Hirshfeld's and Voronoi's, in our DFT code", "nearest_atoms_of_the_replaced_atom_Å": {"O": [1.95, 1.95, 1.95, 1.95, 1.95, 1.95]}, "by_charge": {"+2": {"is_settled": false, "nearest_atoms_Å": {"O": [1.89, 1.89, 1.99, 1.99, 2.01, 2.07]}, "guest_off_its_site_Å": 0.29, "largest_move_of_a_host_atom_Å": 0.81, "the_cell's_moment_μB": 0, "moment_on_the_guest_μB": -1.69, "highest_filled_orbital": {"eV": -0.23, "percent_on_the_guest": 0}, "lowest_empty_orbital": {"eV": 2.59, "percent_on_the_guest": 8}}, "+1": {"is_settled": false, "nearest_atoms_Å": {"O": [1.86, 1.91, 1.93, 1.94, 2.02, 3.05]}, "guest_off_its_site_Å": 0.18, "largest_move_of_a_host_atom_Å": 1.32, "the_cell's_moment_μB": 3, "moment_on_the_guest_μB": 2.4, "highest_filled_orbital": {"eV": -0.19, "percent_on_the_guest": 0}, "lowest_empty_orbital": {"eV": 3.91, "percent_on_the_guest": 72}}, "-2": {"is_settled": false, "nearest_atoms_Å": {"O": [2.05, 2.05, 2.06, 2.06, 2.06, 2.06]}, "guest_off_its_site_Å": 0.0, "largest_move_of_a_host_atom_Å": 0.18, "the_cell's_moment_μB": 2, "moment_on_the_guest_μB": 1.81, "highest_filled_orbital": {"eV": -0.35, "percent_on_the_guest": 0}, "lowest_empty_orbital": {"eV": 4.88, "percent_on_the_guest": 0}}, "-4": {"is_settled": false, "nearest_atoms_Å": {"O": [2.04, 2.04, 2.05, 2.05, 2.06, 2.06]}, "guest_off_its_site_Å": 0.01, "largest_move_of_a_host_atom_Å": 0.25, "the_cell's_moment_μB": 2, "moment_on_the_guest_μB": 1.8, "highest_filled_orbital": {"eV": 1.92, "percent_on_the_guest": 0}, "lowest_empty_orbital": {"eV": 4.76, "percent_on_the_guest": 0}}}}}, "structure": {"host": {"relaxed_in": "r²SCAN", "relaxed_by": "our DFT code", "cell": {"a": 3.907}, "sites": [["Sr", "1a", 0, 0, 0], ["Ti", "1b", 0.5, 0.5, 0.5], ["O", "3c", 0, 0.5, 0.5]], "starting_structure": "a measured one from the Crystallography Open Database"}, "defect_in_r²SCAN": {"supercell_vectors_Å": [[3.907, 7.813, 3.907], [3.907, 3.907, -7.813], [-3.907, 7.813, -3.907]], "the_16_nearest_atoms_from_the_guest_by_charge_Å": {"+2, not settled": [["O", -0.18, 1.81, -0.01], ["O", 1.82, -0.13, 0.0], ["O", -1.72, -0.68, 0.01], ["O", -0.68, -1.73, 0.01], ["O", -0.04, -0.06, -1.9], ["O", -0.04, -0.04, 1.9], ["Sr", 1.79, 1.79, 1.94], ["Sr", 1.81, 1.82, -1.98], ["Sr", 1.81, -2.04, -1.98], ["Sr", -2.06, 1.81, -1.98], ["Sr", 1.82, -2.08, 1.97], ["Sr", -2.09, 1.84, 1.99], ["Sr", -2.17, -2.16, -2.06], ["Sr", -2.17, -2.15, 2.08], ["Ti", -0.18, 3.75, -0.03], ["Ti", 3.79, -0.13, 0.0]], "0": [["O", -0.02, -1.9, 0.02], ["O", 0.02, 1.9, -0.01], ["O", 0.04, -0.02, -1.9], ["O", -1.9, 0.01, -0.03], ["O", 1.91, -0.01, 0.03], ["O", -0.04, 0.02, 1.91], ["Sr", 1.91, 1.92, 1.91], ["Sr", 1.91, -1.92, 1.91], ["Sr", 1.9, 1.92, -1.93], ["Sr", 1.9, -1.92, -1.93], ["Sr", -1.94, 1.92, 1.91], ["Sr", -1.94, -1.92, 1.9], ["Sr", -1.93, 1.91, -1.93], ["Sr", -1.93, -1.91, -1.92], ["Ti", 3.89, -0.01, -0.02], ["Ti", -0.02, -0.01, 3.89]], "-2": [["O", 0.12, 0.1, -2.02], ["O", -0.12, -0.1, 2.02], ["O", -2.02, -0.13, -0.1], ["O", 2.02, 0.13, 0.1], ["O", -0.13, 2.02, 0.1], ["O", 0.13, -2.03, -0.1], ["Sr", 1.92, -1.93, 1.92], ["Sr", -1.93, 1.93, -1.91], ["Sr", 1.93, -1.92, -1.93], ["Sr", 1.93, 1.93, -1.92], ["Sr", -1.93, -1.93, 1.92], ["Sr", -1.93, -1.93, -1.93], ["Sr", -1.93, 1.93, 1.93], ["Sr", 1.92, 1.94, 1.94], ["Ti", -3.86, 0.0, 0.01], ["Ti", 0.01, 0.01, -3.86]]}}}, "notes": {"on all the methods": ["The perfect crystal gains by a distortion that a defect or a carrier set off in another calculation, so it is probably unstable at 0 K. These numbers count from the undistorted form, and a state whose cell has taken up that distortion comes out too low.", "Charges from +2 to −4 were calculated, in a supercell of 60 atoms whose images lie 9.6 Å apart. There, at one mean-value k-point, away from Γ, VASP relaxed 84 defect structures with PBEsol, and then, with r²SCAN, the best at each charge that the defect held. A relaxation stops, often at its first step in the second functional, once it is predicted to gain under 4 meV more in the first or 8 meV in the second (16 after its first step), and that gain is counted. One that runs out of steps may have up to 50 meV left. The size correction (after Kumagai and Oba) uses a static permittivity taken as over 200. In our DFT code's perturbation theory with r²SCAN a polar vibration is imaginary, at 91i cm⁻¹, so the crystal has no static permittivity of its own, and that vibration is taken as real and very soft. Of the structures in PBEsol, 32 began from random distortions, at charges of +2, 0, −1 and −2, and twelve of these came to no usable end. Where PBEsol left other forms near the best there, the lowest few were relaxed in r²SCAN too. Last, at +1 and 0, eight in PBEsol began with two of the host's O atoms joined, which led to a lower state at a charge of +1. That stage, with its finds carried to nearby charges, lowered the first supercell's own state by 0.11 eV at +1 and 0.10 eV at −2. Since the first supercell's size can decide between close structures, one more of them, at a charge of −2, was relaxed in r²SCAN in a larger one too. No clearly lower state came of that.", "Only the nearest neighbours are listed, so longer bonds may be left out.", "Every value leaves out spin–orbit coupling, which in r²SCAN narrows the host's gap by 0.02 eV (1%).", "The host was relaxed with its symmetry kept. On a coarser k-mesh that both codes took, VASP's gap with the supercell's PAW files differs from our DFT code's in HSE06 by −0.077 eV (−2.3%), and in DD-RSH-CAM by −0.089 eV (−2.1%). The conduction-band bottom is set by our DFT code's gap, so depths below it from VASP's cells would change by as much against VASP's own.", "DD-RSH-CAM's share of exact exchange comes from the electronic permittivity in r²SCAN, and wasn't made self-consistent. Fitted to the screening in the random-phase approximation on r²SCAN's bands, its inverse range is 1.43 Å⁻¹.", "The search can still miss a lower structure. In 91 settled defects of a random sample, twelve further random starting structures at each charge that they held lowered the least energy at some Fermi level by over 0.1 eV in 11, in r²SCAN's first supercell. The median of those falls was 0.4 eV (17% of the gap), and the largest 1.9 eV. Counting unstable charges too, 27 of 424 states fell by over 0.1 eV. This record's values include no such further random structures.", "At a charge of +1 and −2, the search's last stage replaced its earlier state, for a gain of under 0.5 eV. That earlier state could still be the lower in a larger supercell or a hybrid.", "To scale any error here, 0.1 eV is 3% of this crystal's gap in HSE06. The tests and other runs of ours that the methods' notes cite mostly used earlier builds of the programs."], "on r²SCAN": ["At a charge of −4, HSE06's search found another spin lower, by up to 2.06 eV. That may not have been run or counted in r²SCAN, so its energy there may be too high, and a level wrong or missing.", "Aligned by the mean electrostatic potential, HSE06's valence-band top lies 0.70 eV below r²SCAN's, and its conduction-band bottom 0.39 eV above r²SCAN's, whose gap is 2.24 eV with the supercell's settings. Unless it is said below, a deep level stays put while those edges move, so its depth changes by that edge's shift.", "With r²SCAN, VASP also relaxed the states that are stable or nearly so in a larger supercell, of 130 atoms whose images lie 12.4 Å apart, and corrected them likewise. That changed their energies by +0.12 eV at +2, −0.14 eV at +1, −0.05 eV at 0, −0.04 eV at −1 and −0.02 eV at −2. The results include those changes, while the structures and the relaxation that follows a capture are the first cell's. Any other charge takes the change of the nearest one that was repeated. Counting from the valence-band top, the first cell alone gave (+2/0) at 0.45 eV; (0/−2) at 1.38 eV. Not all of that is settled.", "The level (0/−2) takes more than one electron at once, but there the charge −1 lies 0.09 eV higher, so near that a negative U isn't shown.", "At a charge of −2, with two unpaired electrons and 80% of the atoms' spin on one Ni, it has 6 O at 2.03 Å, where Ti had 6 O at 1.95 Å. At a charge of 0, it has 6 O at 1.90 Å, where Ti had 6 O at 1.95 Å. At a charge of +2, it has 6 O at 1.82 to 1.91 Å, where Ti had 6 O at 1.95 Å, and two O have formed a bond of 1.48 Å.", "At a charge of 0 the defect can capture an electron from the conduction-band bottom, which frees 1.84 eV. The atoms then move, by 1.7 amu^½ Å in mass-weighted distance, and give 0.93 eV to phonons, so the emission peaks at 0.91 eV. Of that relaxation, 0.37 eV is the correction for the cell's size, mostly for the ions' polarisation beyond it. The motion and its forces are only those within the cell. By the forces that set off that motion, the phonons' mean energy is 79 meV, and so the Huang–Rhys factor is 12. That makes the band 0.64 eV wide at half its height in the cold, and 0.67 eV at 300 K. The two states' parabolas cross 0.22 eV up, which is the classical barrier to capture without light. Any error in HSE06's gap passes into these energies. This capture is at the level (0/−1), 1.49 eV above the valence-band top and 1.84 eV below the conduction-band bottom. That isn't among the levels above, since the state at a charge of −1 misses being stable by 0.09 eV where it comes nearest. In that state, with one unpaired electron and 74% of the atoms' spin on one Ni, it has 6 O at 1.91 to 2.02 Å, where Ti had 6 O at 1.95 Å. Stiff modes rule the phonons' mean energy, so the Huang–Rhys factor is a lower bound. This isn't the light of a transition within Ni's own d or f shells, which wasn't calculated. In our tests of an earlier version of this method in GaN, emission peaks were 0.15 to 0.9 eV too low, or 4 to 26% of its gap.", "Where Ni has a partly filled d or f shell, its levels are less sure, since r²SCAN misplaces such a shell. At a charge of +2 a state with two unpaired electrons lay lowest in PBEsol, but had some of its charge in a band. So the one that was kept, with no unpaired electrons, may be an excited state, and that charge more stable than it seems.", "At a charge of +2, some of the holes are in a bond between the host's own O atoms. In r²SCAN the lowest such bond that we found in the perfect crystal, calculated likewise, has its own level (+2/0) 0.34 eV above the valence-band top. The defect's state in r²SCAN lies only 0.06 eV lower than it would with such holes in such bonds far away, so they are taken as the host's, and that method counts no charge from +2 up. Whether a charge more positive than 0 is stable isn't known, since that turns on an energy that this method can't give.", "These numbers aren't settled, and are only for information. With the Fermi level at the valence-band top, the formation energy came out at −0.14 eV at a charge of +2 and 1.01 eV at +1. Counted from the valence-band top, the runs put the level (+2/0) at 0.37 eV.", "No formation energy is given at a charge of −4, where the spin that lay lowest in PBEsol had some of its charge in a band, so that the one that was kept may be an excited state.", "O₂ is taken as no richer than at 1000 K and 1 bar, and all else is at 0 K. With the Fermi level less than 1.64 eV below the conduction-band bottom its energy is below zero, so it would form until it had pushed the Fermi level back.", "In such a compound of Ti, HSE06's gap may be too wide as well as too narrow, and the levels' depths err with it. The edges' error also passes into the formation energies of charged states, and of those with a shallow or localised carrier.", "The chemical potentials rest on energies at 0 K in r²SCAN, by our DFT code, of the elements, the host and any competing phases, each relaxed within its symmetry and searched for lower magnetic states in small cells. Those phases were picked from lists of known and predicted crystals by earlier calculations and learned potentials' estimates, so one may have been missed. Unmeasured cells that seem to be only the host with a little of the guest weren't counted.", "The formation energy depends only on the difference between the two chemical potentials, and other pairs may give the same.", "The potentials depend on a compound of which our lists have no measured structure. If it isn't really so stable, the defect would usually cost less."], "on HSE06": ["Our DFT code then relaxed the perfect cell and 15 of the defect's structures in HSE06, on the same lattice. The perfect cell's atoms hardly moved. The valence-band top is the perfect cell's highest level, moved by HSE06's step from its k-point to the true top, and the gap of 3.3 eV is HSE06's by our DFT code.", "At a charge of +2, some of the holes are in a bond between the host's own O atoms. In HSE06 the lowest such bond that we found in the perfect crystal, calculated likewise, has its own level (+2/0) 0.53 eV above the valence-band top. The defect's state in HSE06 lies only 0.08 eV lower than it would with such holes in such bonds far away, so they are taken as the host's, and that method counts no charge from +2 up. Whether a charge more positive than 0 is stable isn't known.", "At each structure's end our DFT code searched for a lower electronic state, with the net spin free. The atoms were held in that search, so it can miss a state that is lower only once they have moved. At a charge of −4 the state that counts is that search's, with four unpaired electrons, and lies 2.06 eV below the state with no net spin from which the search began, which is part of its gain on relaxing.", "At a charge of +2 the defect was also relaxed from the structure and spin that it has in DD-RSH-CAM, which gave no clearly lower state that it holds tightly. At a charge of +1 the defect was also relaxed from the structure and spin that it has in DD-RSH-CAM, which gave no clearly lower state that it holds tightly. At a charge of 0 the defect was also relaxed from the structure and spin that it has in DD-RSH-CAM, which gave the state that counts, whose gain on relaxing is from there. At a charge of −1 the defect was also relaxed from the structure and spin that it has in DD-RSH-CAM, which gave no clearly lower state that it holds tightly. At a charge of −4 the defect was also relaxed from the structure and spin that it has in DD-RSH-CAM, which gave no clearly lower state that it holds tightly.", "With r²SCAN, VASP also relaxed the states that are stable or nearly so in a larger supercell, of 130 atoms whose images lie 12.4 Å apart, and corrected them likewise. That changed their energies by +0.12 eV at +2, −0.14 eV at +1, −0.05 eV at 0, −0.04 eV at −1 and −0.02 eV at −2. HSE06 wasn't run in that cell, and its energies at those charges are given the same changes. Any other charge takes the change of the nearest one that was repeated.", "As the Fermi level rises through the gap, the defect's charge seems to go from +2 to 0, then −2, then −4. (+2/0) isn't settled, and came out 0.57 eV above the valence-band top and 2.76 eV below the conduction-band bottom. It takes more than one electron at once, but there the charge +1 lies 0.08 eV higher, so near that a negative U isn't shown. (0/−2) isn't settled, and came out 0.82 eV above the valence-band top and 2.51 eV below the conduction-band bottom. It takes more than one electron at once, but there the charge −1 lies 0.07 eV higher, so near that a negative U isn't shown. (−2/−4) isn't settled: at a charge of −3, a further hole may well be held like the one before it, but this method can't show by how much. Whatever that state's energy, the charges −2 and −4 cross 2.96 eV above the valence-band top and 0.37 eV below the conduction-band bottom. The charge of −2 may not be stable at all, since the state at a charge of −3 may lie lower.", "Counting from the valence-band top, the study from r²SCAN's energies, in the same gap, has (+2/0) at 0.37 eV; (0/−2) at 1.40 eV. Not all of that study's levels are settled.", "At a charge of −2, with two unpaired electrons and 85% of the atoms' spin on one Ni, it has 6 O at 2.04 Å, where Ti had 6 O at 1.95 Å. At a charge of 0, it has 6 O at 1.87 to 1.94 Å, where Ti had 6 O at 1.95 Å. At a charge of −4, with four unpaired electrons and 78% of the atoms' spin on one Ni and two Ti, it has 6 O at 2.04 Å, where Ti had 6 O at 1.95 Å. At a charge of +2, it has 6 O at 1.82 to 1.90 Å, where Ti had 6 O at 1.95 Å, and two O have formed a bond of 1.41 Å.", "The defect's own relaxation in HSE06 gained 0.10 eV at +2, 0.07 eV at +1, 1.29 eV at 0, 0.03 eV at −1, 0.05 eV at −2 and 2.25 eV at −4.", "The following capture's numbers are only for information, and aren't settled, since one of its two states isn't counted as stable. At a charge of 0 the defect can capture an electron from the conduction-band bottom, which frees 2.44 eV. The atoms then move, by 2.5 amu^½ Å in mass-weighted distance, and give 1.18 eV to phonons, so the emission peaks at 1.26 eV. Of that relaxation, 0.41 eV is the correction for the cell's size, mostly for the ions' polarisation beyond it. The motion and its forces are only those within the cell. By the forces that set off that motion, the phonons' mean energy is 77 meV, and so the Huang–Rhys factor is 15. That makes the band 0.71 eV wide at half its height in the cold, and 0.75 eV at 300 K. The two states' parabolas cross 0.33 eV up, which is the classical barrier to capture without light. Any error in HSE06's gap passes into these energies. This capture is at the level (0/−1), 0.89 eV above the valence-band top and 2.44 eV below the conduction-band bottom. That isn't among the levels above, since the state at a charge of −1 misses being stable by 0.07 eV where it comes nearest. In that state, with one unpaired electron and 77% of the atoms' spin on one Ni, it has 6 O at 1.91 to 2.06 Å, where Ti had 6 O at 1.95 Å.", "Where Ni has a partly filled d or f shell, its levels are less sure, since its starting structures and spins come from semilocal functionals, and a hybrid too can misplace such a shell.", "These further numbers aren't settled. Another state at a charge of −4 isn't counted, since a carrier is held only weakly or loosely, and a distortion that wasn't calculated might trap it. If it is counted, then by HSE06's own states, at +2, +1, 0, −1, −2 and −4, the uncounted state at a charge of −4 misses being stable by 0.65 eV. The energy of so spread an electron depends on the cell. At its one k-point, the perfect crystal's lowest empty level lies 0.43 eV above the conduction-band bottom, and the electron gains up to 0.18 eV by exchange with itself.", "In such a compound of Ti, HSE06's gap may be too wide as well as too narrow, and the levels' depths err with it."], "on DD-RSH-CAM": ["Our DFT code then relaxed the perfect cell and 15 of the defect's structures in DD-RSH-CAM, on the same lattice. The perfect cell's atoms hardly moved. The valence-band top is the perfect cell's highest level, moved by DD-RSH-CAM's step from its k-point to the true top, and the gap of 4.3 eV is DD-RSH-CAM's by our DFT code. DD-RSH-CAM's share of exact exchange falls from 100% at short range to 18% at long range, which is the inverse of the crystal's electronic permittivity, and is half way between at 0.3 Å. Where a band edge is made of d levels whose shell isn't full, DD-RSH-CAM's gap can be far too wide: by 1 to 3 eV in the monoxides from MnO to NiO (Liu et al., 2020, J. Phys.: Condens. Matter 32, 015502). In our tests it is 0.7 eV too wide in TiO₂, whose shell is empty, and in LiCoO₂, whose cobalt has no moment, it is 6.5 eV where HSE06 gives 4.2.", "At each structure's end our DFT code searched for a lower electronic state, with the net spin free. The atoms were held in that search, so it can miss a state that is lower only once they have moved. At a charge of +2 the state that counts is that search's, with opposed moments and no net spin, and lies 1.12 eV below the state with no net spin from which the search began, which is part of its gain on relaxing. At a charge of +1 the state that counts is that search's, with three unpaired electrons, and lies 0.35 eV below the state with one unpaired electron from which the search began, which is part of its gain on relaxing. At a charge of 0 the state that counts is that search's, with opposed moments and no net spin, and lies 1.20 eV below the state with no net spin from which the search began, which is part of its gain on relaxing. At a charge of −1 the state that counts is that search's, with three unpaired electrons, and lies 0.62 eV below the state with one unpaired electron from which the search began, which is part of its gain on relaxing. At a charge of −4 the state that counts is that search's, with two unpaired electrons, and lies 3.53 eV below the state with no net spin from which the search began, which is part of its gain on relaxing.", "At a charge of +2 the defect was also relaxed from the structure and spin that it has in HSE06, which gave no clearly lower state that it holds tightly. At a charge of +1 the defect was also relaxed from the structure and spin that it has in HSE06, which gave no clearly lower state that it holds tightly. At a charge of 0 the defect was also relaxed from the structure and spin that it has in HSE06, which gave no clearly lower state that it holds tightly. At a charge of −1 the defect was also relaxed from the structure and spin that it has in HSE06, which gave no clearly lower state that it holds tightly. At a charge of −4 the defect was also relaxed from the structure and spin that it has in HSE06, which gave no clearly lower state that it holds tightly.", "With r²SCAN, VASP also relaxed the states that are stable or nearly so in a larger supercell, of 130 atoms whose images lie 12.4 Å apart, and corrected them likewise. That changed their energies by +0.12 eV at +2, −0.14 eV at +1, −0.05 eV at 0, −0.04 eV at −1 and −0.02 eV at −2. DD-RSH-CAM wasn't run in that cell, and its energies at those charges are given the same changes. Any other charge takes the change of the nearest one that was repeated.", "As the Fermi level rises through the gap, the defect's charge seems to go from +2 to +1, then −2, then −4. (+2/+1) isn't settled, and came out 0.63 eV above the valence-band top and 3.64 eV below the conduction-band bottom. (+1/−2) isn't settled, and came out 1.03 eV above the valence-band top and 3.24 eV below the conduction-band bottom. It takes more than one electron at once (negative U), and there the charge 0 lies 0.33 eV higher and −1 lies 0.04 eV higher. (−2/−4) isn't settled: at a charge of −3, a further hole may well be held like the one before it, but this method can't show by how much. Whatever that state's energy, the charges −2 and −4 cross 3.11 eV above the valence-band top and 1.16 eV below the conduction-band bottom. The charge of −2 may not be stable at all, since the state at a charge of −3 may lie lower.", "Counting from the valence-band top, the study from r²SCAN's energies, in HSE06's gap of 3.3 eV, has (+2/0) at 0.37 eV; (0/−2) at 1.40 eV. That puts (+2/0) 2.97 eV and (0/−2) 1.93 eV below HSE06's conduction-band bottom. Not all of that study's levels are settled.", "At a charge of −2, with two unpaired electrons and 90% of the atoms' spin on one Ni, it has 6 O at 2.06 Å, where Ti had 6 O at 1.95 Å. At a charge of −4, with two unpaired electrons and 89% of the atoms' spin on one Ni and two Ti, it has 6 O at 2.05 Å, where Ti had 6 O at 1.95 Å. At a charge of +1, with three unpaired electrons and 79% of the atoms' spin on one Ni, it has 5 O at 1.86 to 2.02 Å, where Ti had 6 O at 1.95 Å (of which 1 O is now 3.05 Å away), and one O atom has moved 1.3 Å away from the defect's site, and two O have formed a bond of 1.44 Å. At a charge of +2, it has 6 O at 1.89 to 2.07 Å, where Ti had 6 O at 1.95 Å, and lies 0.3 Å off the site, and 2 O atoms have moved 0.7 to 0.8 Å off their sites, and two O have formed a bond of 1.33 Å.", "The defect's own relaxation in DD-RSH-CAM gained 1.30 eV at +2, 0.51 eV at +1, 1.26 eV at 0, 0.69 eV at −1, 0.14 eV at −2 and 3.85 eV at −4.", "The following capture's numbers are only for information, and aren't settled, since one of its two states isn't counted as stable. At a charge of −1 the defect can capture an electron from the conduction-band bottom, which frees 3.28 eV. The atoms then move, by 2.9 amu^½ Å in mass-weighted distance, and give 1.06 eV to phonons, so the emission peaks at 2.22 eV. Of that relaxation, 0.45 eV is the correction for the cell's size, mostly for the ions' polarisation beyond it. The motion and its forces are only those within the cell. By the forces that set off that motion, the phonons' mean energy is 91 meV, and so the Huang–Rhys factor is 12. That makes the band 0.73 eV wide at half its height in the cold, and 0.75 eV at 300 K. The two states' parabolas cross 1.2 eV up, which is the classical barrier to capture without light. Any error in DD-RSH-CAM's gap passes into these energies. This capture is at the level (−1/−2), 0.99 eV above the valence-band top and 3.28 eV below the conduction-band bottom. That isn't among the levels above, since the state at a charge of −1 misses being stable by 0.04 eV where it comes nearest. In that state, with three unpaired electrons and 80% of the atoms' spin on one Ni, it has 6 O at 1.99 Å, where Ti had 6 O at 1.95 Å.", "Where Ni has a partly filled d or f shell, its levels are less sure, since its starting structures and spins come from semilocal functionals, and a hybrid too can misplace such a shell.", "The search can miss holes that are trapped on separate anions, and the hybrid was given a further start for them only where its notes say so, on one choice of atoms. So a state with several holes may lie lower than any here, by some tenths of an eV or more, which would move or add levels on the valence band's side."]}, "run_times": ["HSE06 single point, with a search for lower states, in our DFT code, 2 runs (60 atoms): 207 to 1,479 s each on 8 vCPUs (AMD EPYC, Intel Xeon).", "HSE06 relaxation, with a search for lower states, in our DFT code, 18 runs (60 atoms): 83 to 9,515 s each on 8 vCPUs (AMD EPYC, Intel Xeon).", "HSE06 band edges of the host in our DFT code (5 atoms): 6 s on 16 vCPUs (AMD EPYC).", "DD-RSH-CAM single point, with a search for lower states, in our DFT code, 2 runs (60 atoms): 386 to 499 s each on 8 vCPUs (AMD EPYC, Intel Xeon).", "DD-RSH-CAM relaxation, with a search for lower states, in our DFT code, 18 runs (60 atoms): 120 to 30,236 s each on 8 vCPUs (AMD EPYC, Intel Xeon).", "DD-RSH-CAM band edges of the host in our DFT code (5 atoms): 7 s on 16 vCPUs (AMD EPYC).", "HSE06 single point of a reference in our DFT code, 2 runs (1 to 2 atoms): 37 to 104 s each on 8 vCPUs (AMD EPYC).", "r²SCAN single point, with a search for lower states, in our DFT code, 4 runs (60 atoms): 43 to 190 s each on 8 vCPUs (AMD EPYC, Intel Xeon).", "r²SCAN single point of a reference in our DFT code, 2 runs (1 to 2 atoms): 5 to 6 s each on 8 vCPUs (AMD EPYC)."]}